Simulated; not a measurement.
{"formula": "C22H22Cl2CuN2O8S2", "space_group": "P-1", "property": "refractive index and optical absorption", "method": {"name": "r²SCAN+rVV10 by independent particles, moved to HSE06's gap, without excitons, local fields, phonons or spin–orbit coupling", "program": "dft", "known_error": "We have no test on magnets, and in our tests on 54 other crystals with direct gaps over 1.2 eV, it missed the refractive index measured below the gap by 3% on average."}, "notes": ["The onsets share the error of HSE06's gap. In our tests on nine magnetic oxides of copper, HSE06's gap was always wider than the measured one, by 1.4 eV on average.", "Coordinates of k are in the reciprocal axes of the conventional cell.", "The remaining notes are on the crystal's structure and ground state.", "Without a U, the gap in r²SCAN+rVV10 of a compound with moments on an open d shell can be several times too narrow.", "r²SCAN+rVV10 can choose the wrong magnetic order, or give one to a crystal that really has none."], "caution": "Some of these results are doubtful; see the notes after them.", "structure": {"cell": {"a": 7.689, "b": 8.815, "c": 9.781, "alpha": 66.03, "beta": 87.5, "gamma": 78.88}, "sites": [["N", "2i", 0.1051, 0.1499, 0.0684], ["H", "2i", 0.0003, 0.4732, 0.7121], ["H", "2i", 0.0538, 0.1772, 0.6327], ["H", "2i", 0.2203, 0.2536, 0.694], ["H", "2i", 0.2767, 0.4841, 0.1629], ["H", "2i", 0.3003, 0.5416, 0.6373], ["H", "2i", 0.3013, 0.2538, 0.4499], ["H", "2i", 0.2832, 0.0396, 0.508], ["H", "2i", 0.3464, 0.1159, 0.9746], ["H", "2i", 0.4014, 0.7568, 0.6972], ["H", "2i", 0.4547, 0.0945, 0.5858], ["H", "2i", 0.4633, 0.3266, 0.0254], ["Cu", "1a", 0, 0, 0], ["C", "2i", 0.0024, 0.2303, 0.1461], ["C", "2i", 0.0495, 0.5658, 0.7385], ["C", "2i", 0.0615, 0.3533, 0.1822], ["C", "2i", 0.1653, 0.8097, 0.8064], ["C", "2i", 0.1937, 0.1529, 0.6647], ["C", "2i", 0.2141, 0.6034, 0.6976], ["C", "2i", 0.2311, 0.3894, 0.1373], ["C", "2i", 0.265, 0.1845, 0.0317], ["C", "2i", 0.2723, 0.7261, 0.7318], ["C", "2i", 0.3163, 0.1317, 0.5458], ["C", "2i", 0.3327, 0.304, 0.0631], ["O", "2i", 0.1678, 0.7475, 0.1788], ["O", "2i", 0.2501, 0.8285, 0.3669], ["O", "2i", 0.3427, 0.5458, 0.3888], ["O", "2i", 0.4662, 0.7672, 0.2072], ["S", "2i", 0.2339, 0.9688, 0.8446], ["Cl", "2i", 0.3086, 0.7222, 0.2874]], "relaxed_in": "r²SCAN+rVV10", "starting_structure": "a measured one from the Crystallography Open Database"}, "values": {"refractive_index_at_long_wavelengths": 1.78, "electronic_permittivity": 3.16, "refractive_index_at_589_nm": 1.82, "refractive_index_at_589_nm_by_polarisation": {"at 51° from c": 1.59, "at 23° from b": 1.87, "at 41° from a": 1.98}, "birefringence_at_long_wavelengths": 0.346, "birefringence_at_589_nm": 0.396, "abbe_number": 24, "onset_of_direct_absorption_at_1_per_μm_eV": 3.73, "onset_above_band_gap_eV": 0.71, "onset_of_direct_absorption_at_10_per_μm_eV": 4.18, "direct_absorption_at_589_nm_per_μm": 0, "efficiency_of_an_ideal_solar_cell_0.5_μm_thick_by_direct_absorption_percent": 0.3}, "ground_state": {"method": "r²SCAN+rVV10", "program": "dft", "energy_above_hull_meV_per_atom": 495, "magnetic_order": "ferromagnetic", "kind_of_order_is_decided_in_this_method": false}, "notes_on_the_results": {"notes": ["Every transition is moved up by 1.66 eV, which makes the least direct gap 3.26 eV, as in HSE06. The band gap in HSE06 is 3.02 eV, and without a phonon or the flip of a spin nothing is absorbed between the two.", "The transition across r²SCAN+rVV10's least direct gap, at a point near k = (−0.28, 0.27, 0.03), is forbidden or nearly so: its Kane energy 2|p|²/m is under 0.01 eV. The first transition at that point whose mean Kane energy is 1 eV or more lies 1.79 eV higher.", "Direct absorption that is under 1 per μm, but can still matter in a thick piece, begins at the least direct gap of 3.26 eV.", "Some polarisation reaches 1 per μm at 3.71 eV, and at 4.86 eV all of them do, a spread of 1.15 eV. The first polarisation lies at 48° from a and the last at 56° from c, 81° apart. In between, the strongest absorption falls back to 0.00 per μm, at 4.00 eV.", "Up to 10 eV, the mean ε₂, smoothed by 0.1 eV, has 5 peaks, of which the lowest in energy and the most prominent are 0.62 at 4.2 eV, 2.4 at 5.0 eV, 3.6 at 5.5 eV and 3.7 at 6.3 eV.", "Sunlight (AM1.5G) offers 1.7 mA/cm² above the band gap of 3.02 eV, of which a film 500 nm thick on a mirror, with no reflection at its front, absorbs 0.1 by direct transitions. With only the radiative loss of a perfect absorber with that gap, a film's efficiency would be 0.3%. That is as uncertain as the absorption near the edge.", "The shift exceeds the gap that it corrects, so the strength of the absorption near the edge is uncertain. Where that absorption is strong, the index is uncertain too, even at long wavelengths. In a magnet one shift for all transitions is crude, and those within an ion's own shell, which colour many such crystals, are missing. Local fields, which are strong in a molecule or a molecular ion, would lower the index most along its bonds, and can halve the birefringence, though they hardly changed a carbonate's.", "The remaining notes are on the crystal's structure and ground state.", "Its volume ends 6% smaller than in the measured structure from which it began. The calculation leaves out thermal and zero-point expansion.", "The magnetic order is undecided, since the lowest states are too close to rank with confidence. The spins lie 7.7 Å or more apart and hardly couple, so they would be paramagnetic at all but the lowest temperatures."]}, "run_times": {"this_property": ["HSE06 single point with band energies (59 atoms, 12 k-points, bands at 7 k-points, spin-polarised): 87 s on 32 vCPUs (Intel Xeon).", "r²SCAN+rVV10 single point with independent-particle optics (59 atoms, 96 k-points, 48-point k-mesh for the optics, 250 bands, k·p interpolation between the k-points, spin-polarised): 3.8 min on 16 vCPUs (Intel Xeon).", "r²SCAN+rVV10 single point with independent-particle optics (59 atoms, 96 k-points, 1 k-point for the optics, 77 empty bands, spin-polarised): 3.0 min on 16 vCPUs (Intel Xeon).", "Together these used 2.6 vCPU-hours."]}}